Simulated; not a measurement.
{"formula": "Tl2MoO4", "space_group": "C2", "property": "Bader charges", "method": {"name": "r²SCAN, with Bader's analysis of the density", "program": "our DFT code", "known_error": "In our tests on over 100 crystals, our DFT code's and VASP's mean charges of an element differed by 0.01 e in the median, and by about 0.3 e at most, in perchlorates, where our DFT code's match a calculation with all the electrons."}, "notes": ["A Bader charge is not an oxidation state: in a salt it's usually smaller, and in an alloy it also counts how the atoms share the space.", "Our own script averages the atoms' charges, and gives any maximum of the density on a bond between two like atoms of a non-metal or metalloid to those atoms.", "The values leave out spin–orbit coupling.", "The remaining notes are on the crystal's structure and ground state.", "In a wide-gap oxide of Ti, V, Nb, Ta, Mo or W, the gap in r²SCAN is typically 0 to 15% below the measured edge of absorption, by our tests.", "With spin–orbit coupling a gap in r²SCAN is usually too narrow, so it needn't be nearer the real one than the gap without."], "values": {"mean_charges_e": {"Tl": 0.81, "Mo": 2.66, "O": -1.07}, "mean_basin_volumes_Å3": {"Tl": 29.2, "Mo": 11.1, "O": 16.8}}, "structure": {"cell": {"a": 10.454, "b": 6.498, "c": 8.046, "beta": 91.41}, "sites": [["Tl", "2a", 0, 0, 0], ["Tl", "2b", 0, 0.0422, 0.5], ["Tl", "4c", 0.164, 0.4974, 0.8183], ["Mo", "4c", 0.1609, 0.5194, 0.3075], ["O", "4c", 0.0506, 0.726, 0.3024], ["O", "4c", 0.0841, 0.3152, 0.1973], ["O", "4c", 0.1981, 0.437, 0.5125], ["O", "4c", 0.1973, 0.0928, 0.7943]], "relaxed_in": "r²SCAN", "starting_structure": "a measured one from the Crystallography Open Database"}, "ground_state": {"method": "r²SCAN", "program": "our DFT code", "energy_above_hull_meV_per_atom": 0, "magnetic_order": "none"}, "run_times": {"this_property": ["Our DFT code, r²SCAN single point with Bader charges (14 atoms, 144 k-points): 37 s on 4 vCPUs (AMD EPYC)."]}}